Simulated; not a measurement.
{"material": "amorphous SiO₂/largely crystalline HfO₂ with an oxide layer of 50% Nb and 50% Sc, at 10.9×10¹⁴ cations/cm²", "family": "thinner and thicker dipole layers between amorphous silica and largely crystalline hafnia", "design": {"dopant": "Nb", "codopant": "Sc", "share": 50, "cations": 12}, "added_cations_1e14_per_cm2": {"Nb": 5.44, "Sc": 5.44}, "method": "Learned potentials made this structure. NEP89 quenched the two films, and PET-MAD relaxed them, and then, with every mass set to 25 u, melted the middle of the stack at 5000 K, held it at 3200 K for 4.5 ps, cooled it to 1400 K in 9 ps and then to 100 K, and relaxed it. r²SCAN at 500 eV (PAW, Γ point, dipole correction) then relaxed it for up to 12 steps, towards 0.12 eV/Å. Atoms tagged 0 stayed where the potentials put them, and those tagged 2 moved as one body. The undoped stacks' and crystalline oxides' values were calculated beforehand in the DFT code, with the same PAW files. A threshold shift is the vacuum step of a blank, which is the same stack with a layer of HfO₂, less this stack's. The blank's layer has as many cations as this one. What HSE06 adds to the blank is taken from a blank with eight. No cell was tested for whether bonds still join the silica to the hafnia.", "check_against_measurements": "At this dose the method failed its check. With La, Al and Y, mean shifts from the blank were 0.37 V off, where predicting no shift gives 0.29, though the three came out in the measured order. From the stack with no layer, which wasn't the check's zero, they were 0.20 V off. The measured values were interpolated or scaled from other doses, and the other elements and quantities are unchecked at this one. No measured shift was compared for Nb. Measured with Sc alone, in other stacks: −0.05 V for a whole film of its oxide, with fixed charge taken out (Adachi et al., ECS Transactions 11(4), 157, 2007).", "limits": "There is no silicon channel, gate metal or fixed charge, and the layer was put at the interface by hand. The potentials have no explicit long-range electrostatics. PET-MAD's energies favour large dipoles more than r²SCAN's do, so it probably exaggerates differences between layers. The slab's free faces can set its gap. The melt's height is fixed by an assumed volume for each oxide, which the added thickness mostly repeats.", "note": "This is one small glass. Its step scatters from glass to glass by 0.6 to 1.2 V, depending on the layer, so only the mean of many is a prediction. A state's shares are as the DFT code divides it among the atoms, and another division would give other shares.", "zero_of_the_shifts": "The blank only adds HfO₂ to HfO₂, which should shift nothing, yet its vacuum step lies 0.41 ± 0.05 V from that of the stack with no layer, for an unknown cause. So the zero of these shifts is unsure by about that much, and those from the blank were mostly more negative than the measured ones. This layer's mean shift is negative from the blank and positive from the stack with no layer, so the calculation doesn't show which way it moves a threshold.", "threshold_shift_of_all_cells_V": {"mean": -0.199, "standard_error": 0.065, "cells": 128, "mean_from_the_stack_with_no_layer": 0.211}, "r2SCAN": {"vacuum_step_hafnia_less_silica_eV": -0.351, "slab_gap_eV": 3.099, "highest_filled_state_shares": {"Si": 0.0, "O": 0.95, "Hf": 0.05, "Nb": 0.0, "Sc": 0.0}, "lowest_empty_state_shares": {"Si": 0.01, "O": 0.34, "Hf": 0.01, "Nb": 0.62, "Sc": 0.02}, "threshold_shift_V": -1.307, "largest_force_left_eV_per_angstrom": 0.083, "dopants": {"Nb": {"effective_coordination_number": 4.27, "oxygen_bond_angstrom": 1.887, "share_of_its_oxygens_on_Si": 0.23, "share_of_its_oxygens_on_Hf": 0.42}, "Sc": {"effective_coordination_number": 4.68, "oxygen_bond_angstrom": 2.058, "share_of_its_oxygens_on_Si": 0.27, "share_of_its_oxygens_on_Hf": 0.5}}, "Si_O_Si_bridges": 42, "oxygens_on_one_Si": 12, "O_O_bonds": 0}, "structure_from_the_learned_potentials": {"cell_angstrom": [10.5, 10.5, 31.0], "elements": "Si O Si Si Si O O O O Si O O Si O O O O O Si O O Si O O Si Si O Si O Si O O O O Si O O Si O Si O O O Si Si O Si Si Si O Si O O O Si O O O O O O O O Si O O O O O Si O O Hf O Hf O O O O O O Hf O O O Hf Hf O Hf O O Hf Hf Hf O O Hf O Hf O O Hf Hf Hf O Hf O O O Hf O O Hf Hf Hf O O O O O O Hf O O Hf O O O O O O O O O O Hf O O Hf Hf O O O O O O O Nb O O Sc O O O O O Nb O Sc O O O O O O Sc Nb Nb Sc O O O Nb Sc O Nb O O Sc O", "tags": "000010011100010000011100110110011101101110000110110000111001101111001000221212122212212122222111211121122122221122122121122111222221111112111111111111111111111111111111111111111111", "positions_angstrom": [[8.664, 9.329, 6.429], [10.185, 8.838, 6.368], [7.684, 6.596, 6.282], [7.259, 2.282, 8.708], [1.635, 8.105, 15.584], [2.057, 10.131, 6.35], [5.978, 1.662, 7.915], [9.276, 7.798, 12.552], [6.498, 5.408, 14.101], [2.751, 2.354, 9.31], [9.453, 3.037, 5.436], [3.985, 9.291, 7.826], [4.941, 5.082, 6.456], [10.159, 9.473, 10.512], [10.035, 4.465, 7.685], [1.264, 8.725, 8.414], [8.048, 9.364, 7.949], [1.68, 3.224, 8.482], [7.469, 8.053, 8.749], [1.82, 9.743, 15.684], [3.593, 7.266, 9.637], [9.685, 7.618, 14.122], [6.226, 5.941, 5.939], [8.746, 0.332, 5.819], [5.234, 4.341, 9.378], [3.841, 6.343, 10.958], [8.416, 2.32, 7.593], [8.916, 8.837, 11.374], [4.141, 3.18, 9.522], [5.539, 1.998, 6.369], [4.389, 0.881, 6.098], [9.879, 2.226, 11.635], [0.636, 7.176, 10.484], [7.69, 1.312, 9.903], [3.386, 0.126, 7.14], [2.151, 1.969, 10.726], [0.387, 4.693, 10.113], [2.026, 5.938, 6.303], [7.921, 8.117, 10.303], [3.665, 9.074, 11.712], [6.743, 3.71, 9.321], [6.88, 1.986, 5.446], [7.811, 8.13, 5.681], [4.512, 8.522, 9.127], [0.859, 4.606, 8.599], [5.479, 2.715, 14.494], [7.407, 8.921, 16.017], [1.22, 8.806, 6.793], [0.892, 5.77, 11.182], [5.07, 5.336, 10.681], [9.922, 4.499, 6.056], [8.8, 5.603, 5.66], [1.813, 5.718, 7.904], [5.887, 7.891, 8.608], [10.309, 4.741, 13.956], [1.019, 0.631, 13.284], [4.139, 7.473, 12.161], [4.932, 5.23, 8.059], [3.539, 5.602, 5.837], [2.207, 9.159, 11.0], [7.538, 2.981, 15.991], [0.9, 5.006, 5.539], [4.698, 9.434, 10.488], [1.0, 8.68, 10.023], [3.135, 2.14, 13.312], [7.982, 8.398, 17.47], [4.967, 3.49, 6.145], [1.839, 7.519, 6.05], [8.606, 8.465, 14.966], [8.409, 1.913, 6.022], [7.998, 6.759, 7.897], [3.024, 1.074, 8.383], [6.2, 5.298, 24.039], [7.312, 3.548, 23.748], [2.283, 9.064, 20.101], [10.033, 0.046, 23.551], [5.832, 2.068, 18.323], [7.643, 1.799, 25.562], [3.663, 5.247, 21.649], [4.834, 1.795, 25.514], [10.032, 3.541, 23.546], [3.536, 0.045, 25.137], [0.809, 7.44, 16.759], [2.064, 0.044, 23.745], [7.314, 0.05, 23.749], [7.305, 1.662, 19.796], [0.948, 1.795, 24.028], [0.695, 5.304, 21.976], [0.95, 8.795, 24.03], [2.392, 8.796, 25.56], [2.391, 1.798, 25.553], [8.788, 3.545, 25.135], [0.95, 5.294, 24.028], [5.068, 3.745, 21.456], [6.199, 10.461, 19.943], [3.404, 3.094, 20.502], [6.201, 8.799, 24.037], [8.574, 0.064, 19.396], [10.111, 7.024, 21.37], [4.401, 0.174, 16.006], [4.784, 0.048, 23.554], [4.702, 7.055, 21.397], [4.02, 3.357, 18.422], [8.787, 0.048, 25.137], [7.645, 5.296, 25.564], [7.321, 8.896, 19.295], [10.086, 1.796, 25.507], [4.834, 5.297, 25.513], [2.062, 7.045, 23.746], [6.198, 1.798, 24.038], [8.804, 8.503, 20.792], [2.623, 7.132, 20.66], [3.537, 7.044, 25.138], [3.534, 3.545, 25.137], [9.846, 10.432, 21.059], [10.031, 7.044, 23.547], [4.834, 8.795, 25.51], [4.237, 8.789, 20.365], [2.391, 5.295, 25.559], [0.386, 6.52, 19.565], [5.773, 1.794, 21.767], [8.79, 7.046, 25.138], [7.644, 8.802, 25.564], [8.71, 1.598, 21.394], [9.648, 3.457, 21.454], [7.135, 0.019, 16.064], [4.783, 7.046, 23.554], [10.086, 5.294, 25.503], [4.783, 3.546, 23.555], [2.063, 3.547, 23.742], [10.086, 8.791, 25.506], [2.499, 5.55, 11.377], [5.484, 4.515, 19.503], [0.752, 8.841, 21.721], [2.976, 0.269, 21.036], [4.903, 10.396, 21.455], [6.11, 5.453, 21.936], [7.312, 7.049, 23.754], [3.275, 3.51, 14.805], [2.063, 5.16, 20.334], [2.76, 9.329, 18.07], [2.602, 1.872, 18.371], [2.794, 4.91, 18.526], [10.333, 4.359, 16.902], [8.223, 10.124, 12.113], [5.95, 8.168, 15.545], [0.587, 3.564, 20.08], [9.287, 2.848, 16.921], [3.268, 7.69, 15.566], [0.614, 1.73, 21.916], [10.155, 6.175, 17.738], [8.666, 2.673, 18.599], [5.5, 8.848, 18.055], [0.051, 5.376, 12.464], [9.08, 3.697, 14.065], [2.282, 1.749, 15.657], [7.04, 3.679, 14.185], [8.251, 5.653, 18.427], [1.834, 1.836, 20.304], [3.716, 9.838, 13.108], [0.787, 7.999, 14.184], [1.204, 3.907, 14.152], [9.723, 6.083, 14.715], [0.785, 0.081, 19.586], [5.919, 8.731, 22.055], [1.564, 0.603, 17.329], [7.238, 5.372, 19.912], [2.532, 0.514, 14.243], [1.278, 2.406, 12.35], [6.378, 7.1, 20.0], [7.448, 3.544, 20.714], [3.758, 5.297, 14.212], [4.251, 9.045, 16.825], [4.882, 6.794, 14.298], [4.283, 3.394, 16.496], [8.282, 1.465, 11.655], [7.166, 2.665, 12.486], [10.29, 1.347, 16.731], [5.918, 1.613, 16.354], [8.768, 5.5, 21.17]]}, "structure_after_r2SCAN": {"cell_angstrom": [10.5, 10.5, 31.0], "elements": "Si O Si Si Si O O O O Si O O Si O O O O O Si O O Si O O Si Si O Si O Si O O O O Si O O Si O Si O O O Si Si O Si Si Si O Si O O O Si O O O O O O O O Si O O O O O Si O O Hf O Hf O O O O O O Hf O O O Hf Hf O Hf O O Hf Hf Hf O O Hf O Hf O O Hf Hf Hf O Hf O O O Hf O O Hf Hf Hf O O O O O O Hf O O Hf O O O O O O O O O O Hf O O Hf Hf O O O O O O O Nb O O Sc O O O O O Nb O Sc O O O O O O Sc Nb Nb Sc O O O Nb Sc O Nb O O Sc O", "tags": "000010011100010000011100110110011101101110000110110000111001101111001000221212122212212122222111211121122122221122122121122111222221111112111111111111111111111111111111111111111111", "positions_angstrom": [[8.664, 9.329, 6.429], [10.185, 8.838, 6.368], [7.684, 6.596, 6.282], [7.259, 2.282, 8.708], [1.682, 8.318, 15.587], [2.057, 10.131, 6.35], [5.978, 1.662, 7.915], [9.329, 7.872, 12.539], [6.565, 5.642, 14.051], [2.755, 2.355, 9.313], [9.453, 3.037, 5.436], [3.985, 9.291, 7.826], [4.941, 5.082, 6.456], [10.152, 9.504, 10.473], [10.035, 4.465, 7.685], [1.264, 8.725, 8.414], [8.048, 9.364, 7.949], [1.68, 3.224, 8.482], [7.469, 8.053, 8.749], [1.833, 9.954, 15.677], [3.587, 7.269, 9.63], [9.748, 7.777, 14.118], [6.226, 5.941, 5.939], [8.746, 0.332, 5.819], [5.227, 4.35, 9.384], [3.826, 6.369, 10.972], [8.416, 2.32, 7.593], [8.916, 8.891, 11.362], [4.142, 3.183, 9.508], [5.539, 1.998, 6.369], [4.389, 0.881, 6.098], [9.96, 2.237, 11.632], [0.63, 7.196, 10.494], [7.718, 1.364, 9.927], [3.386, 0.126, 7.14], [2.176, 1.977, 10.733], [0.391, 4.717, 10.107], [2.026, 5.938, 6.303], [7.924, 8.135, 10.303], [3.66, 9.128, 11.699], [6.735, 3.718, 9.306], [6.88, 1.986, 5.446], [7.811, 8.13, 5.681], [4.512, 8.522, 9.127], [0.859, 4.606, 8.599], [5.454, 3.004, 14.337], [7.478, 9.112, 16.011], [1.22, 8.806, 6.793], [0.872, 5.788, 11.194], [5.047, 5.347, 10.685], [9.922, 4.499, 6.056], [8.8, 5.603, 5.66], [1.813, 5.718, 7.904], [5.887, 7.891, 8.608], [10.396, 4.863, 14.022], [1.109, 0.778, 13.308], [4.125, 7.524, 12.143], [4.932, 5.23, 8.059], [3.539, 5.602, 5.837], [2.201, 9.189, 10.987], [7.432, 3.215, 15.932], [0.9, 5.006, 5.539], [4.692, 9.458, 10.464], [0.993, 8.697, 10.023], [3.203, 2.289, 13.284], [8.055, 8.595, 17.459], [4.967, 3.49, 6.145], [1.839, 7.519, 6.05], [8.656, 8.622, 14.94], [8.409, 1.913, 6.022], [7.998, 6.759, 7.897], [3.024, 1.074, 8.383], [6.278, 5.552, 24.051], [7.389, 3.802, 23.76], [2.406, 9.343, 20.083], [10.111, 0.3, 23.563], [5.86, 2.17, 18.311], [7.72, 2.053, 25.574], [3.701, 5.538, 21.64], [4.911, 2.05, 25.526], [10.11, 3.795, 23.559], [3.613, 0.299, 25.15], [0.847, 7.654, 16.753], [2.141, 0.299, 23.758], [7.391, 0.304, 23.761], [7.49, 1.897, 19.694], [1.026, 2.049, 24.04], [0.792, 5.529, 21.961], [1.028, 9.049, 24.042], [2.469, 9.05, 25.572], [2.468, 2.052, 25.566], [8.865, 3.8, 25.148], [1.028, 5.548, 24.041], [5.012, 3.994, 21.503], [6.385, 10.704, 20.022], [3.411, 3.366, 20.48], [6.278, 9.054, 24.049], [8.706, 0.26, 19.305], [10.217, 7.266, 21.392], [4.448, 0.342, 15.872], [4.862, 0.302, 23.567], [4.795, 7.331, 21.39], [4.139, 3.529, 18.429], [8.865, 0.302, 25.15], [7.722, 5.551, 25.577], [7.401, 9.112, 19.296], [10.163, 2.05, 25.519], [4.912, 5.551, 25.525], [2.14, 7.299, 23.759], [6.275, 2.053, 24.05], [8.897, 8.736, 20.784], [2.717, 7.401, 20.577], [3.614, 7.299, 25.151], [3.611, 3.799, 25.15], [9.922, 10.628, 21.005], [10.108, 7.298, 23.559], [4.912, 9.049, 25.522], [4.349, 9.07, 20.367], [2.468, 5.549, 25.571], [0.452, 6.714, 19.564], [5.86, 2.101, 21.771], [8.868, 7.3, 25.15], [7.722, 9.056, 25.576], [8.829, 1.771, 21.345], [9.812, 3.686, 21.457], [7.223, 0.211, 15.991], [4.86, 7.3, 23.566], [10.163, 5.548, 25.516], [4.86, 3.8, 23.567], [2.14, 3.801, 23.754], [10.164, 9.045, 25.518], [2.482, 5.579, 11.403], [5.672, 4.559, 19.58], [0.853, 9.094, 21.701], [3.095, 0.561, 21.006], [5.021, 10.676, 21.464], [6.188, 5.636, 21.922], [7.39, 7.303, 23.766], [3.387, 3.662, 14.806], [2.144, 5.43, 20.26], [2.857, 9.573, 18.042], [2.671, 2.106, 18.336], [3.015, 5.165, 18.509], [10.388, 4.601, 16.871], [8.229, 10.175, 12.105], [6.01, 8.353, 15.581], [0.66, 3.82, 20.008], [9.364, 3.088, 16.618], [3.311, 7.915, 15.559], [0.713, 2.026, 21.913], [10.182, 6.396, 17.752], [8.617, 2.77, 18.228], [5.607, 9.238, 18.042], [0.01, 5.337, 12.448], [9.215, 3.782, 14.332], [2.396, 1.931, 15.638], [7.046, 3.894, 14.164], [8.317, 5.92, 18.482], [1.89, 2.08, 20.274], [3.752, 9.923, 13.07], [0.843, 8.178, 14.174], [1.319, 4.088, 14.169], [9.801, 6.24, 14.686], [0.882, 0.322, 19.544], [6.002, 8.976, 22.061], [1.599, 0.831, 17.324], [7.356, 5.585, 19.99], [2.644, 0.674, 14.25], [1.36, 2.533, 12.364], [6.41, 7.32, 19.975], [7.902, 3.763, 20.53], [3.831, 5.495, 14.302], [4.346, 9.266, 16.809], [4.92, 7.001, 14.317], [4.411, 3.492, 16.486], [8.352, 1.526, 11.677], [7.358, 2.802, 12.533], [10.406, 1.609, 16.535], [5.96, 1.784, 16.369], [8.81, 5.837, 21.273]]}, "run_times": ["melt and quench of 2 cells with the learned potential PET-MAD, 64 runs (180 atoms): 2,268 to 5,567 s each on 4 vCPUs (AMD EPYC, Intel Xeon).", "r²SCAN relaxation, 128 runs (180 atoms): 93 to 1,139 s each on 16 vCPUs (AMD EPYC, Intel Xeon).", "HSE06 single point, 4 runs (180 atoms): 490 to 1,133 s each on 16 vCPUs (AMD EPYC, Intel Xeon)."]}